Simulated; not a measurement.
{"formula": "LaRh4Sn6", "space_group": "I-42m", "property": "Mössbauer parameters", "of": {"nucleus": "119Sn"}, "method": {"name": "r²SCAN", "program": "dft", "known_error": "In our tests its isomer shifts missed 27 measured ones by 0.12 mm/s on average, and its splittings were typically a quarter off, and too large for tin(II)."}, "notes": ["The parameters are for atoms at rest. Velocities are for the γ ray of 23.87 keV. The splitting has the sign of eQVzz, for the excited level's tabulated quadrupole moment Q of −132 mb (Stone, IAEA, INDC(NDS)-0833, 2021). A site's number counts its element's sites in the structure's order.", "The isomer shift is against CaSnO₃ or SnO₂, from the density at the nucleus by a straight line that is fitted to the measured shifts of 27 sites. How well it ranks similar crystals hasn't been tested.", "Spin–orbit coupling is left out, which can move the gradients at and beside Sn. In our tests it moved some heavy elements' by next to nothing, and Bi's in Bi₂Se₃ by over half."], "values": {"sites": {"Sn1": {"isomer_shift_mm_per_s": 1.8, "quadrupole_splitting_mm_per_s": -2.39, "Vzz_1e21_V_per_m2": 28.8, "asymmetry": 0.1, "Vzz_axis": "along c"}, "Sn2": {"isomer_shift_mm_per_s": 1.91, "quadrupole_splitting_mm_per_s": 1.92, "Vzz_1e21_V_per_m2": -23.0, "asymmetry": 0.19, "Vzz_axis": "towards a neighbouring Rh"}}, "mean_isomer_shift_mm_per_s": 1.87}, "structure": {"cell": {"a": 7.014, "c": 9.649}, "sites": [["La", "2a", 0, 0, 0], ["Rh", "8i", 0.1807, 0.1807, 0.417], ["Sn", "4c", 0, 0.5, 0], ["Sn", "8i", 0.1717, 0.1717, 0.6968]], "relaxed_in": "r²SCAN", "starting_structure": "a calculated one from the Open Quantum Materials Database"}, "ground_state": {"method": "r²SCAN", "program": "dft", "energy_above_hull_meV_per_atom": 0, "magnetic_order": "none"}, "notes_on_the_results": {"notes": ["By Löwdin's projections, Sn1's valence shell holds 1.37 s and 2.61 p electrons, of which the p orbital along the axis of Vzz holds 0.67 electrons, and the two across it 0.97 each on average; Sn2's valence shell holds 1.42 s and 2.59 p electrons, of which the p orbital along the axis of Vzz holds 1.00 electrons, and the two across it 0.79 each on average. These counts move charge from anions to cations, so they compare only between sites with like neighbours, and to about 0.03 electron. In our tests such counts followed large changes of a gradient, but not always those of about 10%. In a few test crystals an s electron was worth about +3.6 mm/s of shift, and a p electron −0.4."]}, "run_times": {"this_property": ["r²SCAN single point with electric field gradients (11 atoms, 9×9×9 k-mesh): 14 s on 16 vCPUs (AMD EPYC).", "r²SCAN single point with electric field gradients (11 atoms, 7×7×7 k-mesh): 25 s on 4 vCPUs (AMD EPYC).", "r²SCAN single point (11 atoms, 7×7×7 k-mesh): 43 s on 4 vCPUs (AMD EPYC).", "Together these used 8.3 vCPU-minutes."]}}